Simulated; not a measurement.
{"formula": "ZrFe2Si2", "space_group": "I4/mmm", "property": "Bader charges", "method": {"name": "r²SCAN, with Bader's analysis of the density", "program": "our DFT code", "known_error": "In our tests on over 100 crystals, our DFT code's and VASP's mean charges of an element differed by 0.01 e in the median, and by about 0.3 e at most, in perchlorates, where our DFT code's match a calculation with all the electrons."}, "notes": ["A Bader charge is not an oxidation state: in a salt it's usually smaller, and in an alloy it also counts how the atoms share the space.", "Our own script averages the atoms' charges, and gives any maximum of the density on a bond between two like atoms of a non-metal or metalloid to those atoms.", "Electrons between the atoms, as in an electride, count as an atom's unless the density has a maximum there.", "The remaining notes are on the crystal's structure and ground state.", "r²SCAN can give a metal moments that are too large, or that the real one lacks, and can choose the wrong order."], "caution": "The crystal's structure or ground state is in some doubt; see the notes after the results.", "values": {"mean_charges_e": {"Zr": 1.58, "Fe": 0.05, "Si": -0.84}, "mean_basin_volumes_Å3": {"Zr": 13.9, "Fe": 12.3, "Si": 16.4}}, "structure": {"cell": {"a": 3.676, "c": 10.563}, "sites": [["Zr", "2a", 0, 0, 0], ["Fe", "4d", 0, 0.5, 0.25], ["Si", "4e", 0, 0, 0.3912]], "relaxed_in": "r²SCAN", "starting_structure": "a calculated one from the Materials Project"}, "ground_state": {"method": "r²SCAN", "program": "our DFT code", "energy_above_hull_meV_per_atom": 0, "magnetic_order": "antiferromagnetic"}, "notes_on_the_results": {"notes": ["The remaining notes are on the crystal's structure and ground state.", "The crystal's relaxation moved far from the starting structure."]}, "run_times": {"this_property": ["Our DFT code, r²SCAN single point with Bader charges (10 atoms, 588 k-points, spin-polarised): 44 s on 4 vCPUs (AMD EPYC)."]}}